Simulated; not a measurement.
{"formula": "ZnAu2F8", "space_group": "P4/mcc", "property": "spin–orbit splittings at the band edges", "method": {"name": "r²SCAN with spin–orbit coupling", "program": "dft", "known_error": "In our tests on 11 semiconductors with no atom heavier than tellurium, r²SCAN's split-off energies were typically 5% under the measured ones (in Carrier and Wei, arXiv:cond-mat/0403409), while its gaps are usually too narrow, and its spin splittings have had only one test against measurement (Sakano et al., arXiv:1205.3005)."}, "notes": ["The bands, and so the gap, were made self-consistent with spin–orbit coupling, with no atom moved.", "The crystal has an inversion, which with time reversal keeps every level twofold, so no band's spins are split.", "The remaining notes are on the crystal's structure and ground state.", "In our tests on compounds of Rh, Ir, Pd, Pt or Au with oxygen or a halogen, the gap in r²SCAN was typically 30 to 50% narrower than HSE06's, which may itself be too wide."], "structure": {"cell": {"a": 5.623, "c": 9.868}, "sites": [["Zn", "2a", 0, 0, 0.25], ["Au", "4e", 0, 0.5, 0], ["F", "16n", 0.1415, 0.2954, 0.1359]], "relaxed_in": "r²SCAN", "starting_structure": "a guess, made by putting other elements into another crystal's structure, and relaxing or resizing it with learned potentials"}, "values": {"r²SCAN_gap_without_the_coupling_eV": 2.15, "r²SCAN_gap_with_the_coupling_eV": 2.07, "valence_top_at": "M", "conduction_bottom_at": "M", "valence_spin_splitting_meV": 0, "valence_spin_splitting_coefficient_α_eV_Å": 0, "conduction_spin_splitting_meV": 0, "conduction_spin_splitting_coefficient_α_eV_Å": 0}, "ground_state": {"method": "r²SCAN", "program": "dft", "energy_above_hull_meV_per_atom": 24, "magnetic_order": "none"}, "notes_on_the_results": {"notes": ["Without the coupling, neither edge is a threefold level that lies clear of the other bands, so no split-off energy is given.", "The remaining notes are on the crystal's structure and ground state.", "The crystal lies 24 meV per atom above another structure of this formula, a measured one (COD 1510406) in space group P2_1/c."]}, "run_times": {"this_property": ["r²SCAN+SOC single point with band energies (22 atoms, 36 k-points, with a search for the band edges over many further k-points): 8 s on 16 vCPUs (AMD EPYC)."]}}